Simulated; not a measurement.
{"formula": "InGaAlSb3", "space_group": "Imm2", "property": "point defect", "of": {"defect": "Ni on Ga's site"}, "method": {"name": "HSE06 supercell at one k-point, with the atoms held where r²SCAN+rVV10 left them after a search in PBEsol, and corrected for its size", "program": "VASP 6.6.1, with our DFT code for the band gap and the permittivities, our DFT code for the step to the valence-band top, and pydefect 0.10.1 for the correction", "known_error": "Twelve levels of V to Ni in five semiconductors, none an oxide or halide, lay 0.2 eV too near the valence band on average and up to 0.75. Any check of this hybrid's levels against measurement, here or in the notes, used r²SCAN's step from the supercell's highest filled level to the valence-band top. None was repeated with the hybrid's own step, which is used here. That step is calculated in our DFT code, and is taken to be the same in VASP."}, "notes": ["Charges from +1 to −3 were calculated, in a supercell of 54 atoms whose images lie 13.3 Å apart. There, at one mean-value k-point, away from Γ, VASP relaxed 23 defect structures with PBEsol, and then, with r²SCAN+rVV10, the best at each charge that the defect held. A relaxation stops, often at its first step in the second functional, once it is predicted to gain under 4 meV more in the first or 8 meV in the second, and that gain is counted. One that runs out of steps may have up to 50 meV left. The size correction (after Kumagai and Oba) uses a static permittivity of 14.6 to 14.9 by axis.", "Only the nearest neighbours are listed, so longer bonds may be left out.", "The remaining notes are on the crystal's structure and ground state.", "Without spin–orbit coupling, a narrow gap in r²SCAN+rVV10 of a compound of Sb, Te, Hg or Tl can be too wide as well as too narrow.", "With spin–orbit coupling a gap in r²SCAN+rVV10 is usually too narrow, so it needn't be nearer the real one than the gap without."], "caution": "Some of these results are doubtful; see the notes after them.", "structure": {"cell": {"a": 4.417, "b": 4.424, "c": 18.834}, "sites": [["In", "2a", 0, 0, 0], ["Ga", "2a", 0, 0, 0.3305], ["Al", "2a", 0, 0, 0.6705], ["Sb", "2b", 0, 0.5, 0.2509], ["Sb", "2b", 0, 0.5, 0.5911], ["Sb", "2b", 0, 0.5, 0.9095]], "relaxed_in": "r²SCAN+rVV10", "starting_structure": "a calculated one from the Materials Project"}, "values": {"host_band_gap_eV": 0.95, "stable_charges": [0, -1, -2], "transition_levels": [{"charges": "0/-1", "above_valence_band_eV": null, "below_conduction_band_eV": null}, {"charges": "-1/-2", "above_valence_band_eV": 0.76, "below_conduction_band_eV": 0.19}]}, "ground_state": {"method": "r²SCAN+rVV10", "program": "our DFT code", "energy_above_hull_meV_per_atom": 13, "magnetic_order": "none"}, "notes_on_the_results": {"notes": ["VASP then ran HSE06 on five of the defect's structures and on the perfect cell, with the atoms held. Those are the states that were stable in r²SCAN or might become so, with any other spin that lay lowest in PBEsol but that neither of the two could hold, and the hybrid hasn't tested any other charge. The valence-band top is the perfect cell's highest level, moved by HSE06's own step from its k-point to the true top, and the gap of 0.9 eV is HSE06's by our DFT code. These values leave out spin–orbit coupling, which narrows the ground state's gap by 0.20 eV. The step from the perfect cell's highest filled level to the valence-band top is 0.22 eV, by two HSE06 runs in our DFT code on r²SCAN+rVV10's structures: the perfect supercell at its one k-point, and the crystal's own cell on a k-mesh. Having only one k-point shifts that level, usually downwards through the exact exchange, and counting the step from it cancels that error.", "A carrier is widely spread in the hybrid. In so small a cell its exchange with itself and the size correction then make its level too deep, so that isn't settled. In our tests such acceptors came out 0.15 to 0.35 eV deeper than measured.", "As the Fermi level rises through the gap, the defect's charge goes from 0 to −1, then −2. (0/−1) isn't settled, and came out 0.10 eV above the valence-band top and 0.85 eV below the conduction-band bottom. (−1/−2) lies 0.76 eV above the valence-band top and 0.19 eV below the conduction-band bottom. No positive state was found to be stable in the gap.", "Counting from the valence-band top, the study from r²SCAN+rVV10's energies, in the same gap, has (0/−1) at 0.15 eV; (−1/−2) at 0.74 eV.", "At a charge of −1, with two unpaired electrons and 77% of the atoms' spin on one Ni, it has 4 Sb at 2.48 to 2.52 Å, where Ga had 4 Sb at 2.67 Å. At a charge of −2, with one unpaired electron and 90% of the atoms' spin on one Ni, it has 4 Sb at 2.45 to 2.48 Å, where Ga had 4 Sb at 2.67 Å. At a charge of 0, with one unpaired electron and 78% of the atoms' spin on one Ni, it has 4 Sb at 2.46 to 2.52 Å, where Ga had 4 Sb at 2.67 Å.", "In HSE06 some of the charge is in a band at a charge of +1, so that state is left out.", "At a charge of 0, HSE06 leaves a force of 0.7 eV/Å, net of any in the perfect cell, on an atom, so that state might gain up to some tenths of an eV by relaxing. At a charge of 0 a carrier has a wide orbital, which in so small a cell gains up to 0.08 eV too much by exchange with itself, so it may be bound that much less.", "Where Ni has a partly filled d or f shell, its levels are less sure, since its structures and spins come from semilocal functionals, and a hybrid too can misplace such a shell. That near the conduction-band bottom, and at so high a charge, (−1/−2) may not lie in the gap at all, given the error of the correction for the cell's size.", "In r²SCAN another spin lay about as low at a charge of 0. The hybrid may not have been run with that spin, so such a charge may be more stable than it seems here."]}, "run_times": {"this_property": ["Our DFT code, r²SCAN single point, 2 runs (6 atoms): 11 s (48 k-points) and 31 s (200 k-points) on 4 vCPUs (AMD EPYC).", "Our DFT code, r²SCAN single point with band energies, 2 runs (6 atoms, 147 k-points): 13 s (bands at 4 k-points) and 29 s (bands at 110 k-points) on 4 vCPUs (AMD EPYC).", "Our DFT code, HSE06 single point with band energies (6 atoms, 72 k-points, bands at 2 k-points): 49 s on 16 vCPUs (AMD EPYC).", "Our DFT code, r²SCAN single point with band energies (6 atoms, 147 k-points, bands at 4 k-points): 10 s on 4 vCPUs (AMD EPYC).", "Our DFT code, r²SCAN DFPT Γ-point phonons, permittivity and Born charges with their ground state (6 atoms, 200 k-points, further k-points of its own for the field's response): 73 s on 16 vCPUs (AMD EPYC).", "pydefect, finite-size charge corrections, 28 runs: 2 to 3 s each on 4 vCPUs, summing to 65 s.", "Our DFT code, HSE06 single point of the perfect supercell for the step to the valence-band top (54 atoms, 1 k-point): 10 s on 16 vCPUs (Intel Xeon).", "Our DFT code, HSE06 single point with band edges for the step to the valence-band top (6 atoms, 108 k-points): 8 s on 16 vCPUs (Intel Xeon).", "Its runs, timed or not, include those on the perfect crystal, and the semilocal search for the defect's structures."]}}